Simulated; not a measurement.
{"formula": "EuMn2As2", "space_group": "P-3m1", "property": "magnetic ground state among collinear orders", "method": {"name": "r²SCAN", "program": "dft", "known_error": "On metals of V to Ni other than oxides and halides in our tests, it told rightly whether a magnet has a net moment or is an antiferromagnet in 82 of 96, made strong magnets' net moments 14% too large on average, and gave moments to 13 of 22 that have no magnetic order. Its competing phases and elements may have used any of our builds. Put on one zero, their energies agreed within 0.13 meV per atom in nine of ten, but about one magnetic run in fifty ended in another state."}, "notes": ["The moments are spins alone, and a site's is that within a sphere whose radius is about 0.4 of its atom's shortest bond.", "The polarisation is averaged over about 0.1 eV.", "Moments that are too large can reverse the polarisation's sign, as they do in iron.", "r²SCAN can make the volume of a compound of divalent Eu 5% too small.", "In our tests r²SCAN made most magnetic metals' net moments too large, a few by over half. A weak moment can be several times too large, and even a large one may not be real.", "r²SCAN's large moments on Mn made several metals' volumes over 5% too large in our tests."], "caution": "Some of these results are doubtful; see the notes after them.", "structure": {"cell": {"a": 4.256, "c": 7.079}, "sites": [["Eu", "1a", 0, 0, 0], ["Mn", "2d", "1/3", "2/3", 0.3804], ["As", "2d", "1/3", "2/3", 0.7361]], "relaxed_in": "r²SCAN", "starting_structure": "a measured one from the Crystallography Open Database"}, "values": {"magnetic_order": "ferrimagnetic", "kind_of_order_is_decided_in_this_method": false, "net_moment_μB_per_formula_unit": 6.99, "magnetisation_T": 0.73, "site_moments_μB": {"Eu": 6.8, "Mn": [4.03, -4.03]}, "spin_polarisation_at_fermi_level_percent": 80, "list_of_orders": [{"order": "the ground state's order (spins opposed in all of the Mn–Mn pairs at 3.08 Å, all at 5.88 Å and half of the Eu–Mn pairs at 3.64 Å)", "energy_meV_per_magnetic_atom": -174}, {"order": "spins opposed in all of the Mn–Mn pairs at 3.08 Å, none at 5.88 Å and all of the Eu–Mn pairs at 3.64 Å", "energy_meV_per_magnetic_atom": -174}, {"order": "spins opposed in 2/3 of the Mn–Mn pairs at 3.08 Å, 2/3 at 5.88 Å and 2/3 of the Eu–Mn pairs at 3.64 Å", "energy_meV_per_magnetic_atom": -157}, {"order": "parallel spins", "energy_meV_per_magnetic_atom": 0}, {"order": "Eu opposed to Mn (spins opposed in none of the Mn–Mn pairs at 3.08 Å, none at 5.88 Å and all of the Eu–Mn pairs at 3.64 Å)", "energy_meV_per_magnetic_atom": 2.3}]}, "measured": ["The measured magnetic order of its Mn atoms is antiferromagnetic, with k = (0, 0, 0), at 6 K, by neutron diffraction, on a single crystal (Dahal et al., arXiv:1807.10968, 2018).", "The measured magnetic order of its Eu atoms is antiferromagnetic, with k = (0, 0, 1/2), at 6 K, by neutron diffraction, on a single crystal (Dahal et al., arXiv:1807.10968, 2018).", "A real order can be non-collinear, or repeat over a longer distance than any of the few arrangements that are calculated.", "Measured: ordered moment 7 μB (trigonal CaAl2Si2-type, single crystal, for Eu, magnetisation)."], "ground_state": {"method": "r²SCAN", "program": "dft", "energy_above_hull_meV_per_atom": 0}, "notes_on_the_results": {"notes": ["By their coarse meshes of k-points, the list's energies can be several meV off.", "The magnetic order is undecided, since the lowest states are too close to rank with confidence. One of them has opposed spins and no net moment, and the values are for another. Mn spins are opposed in all of the Mn–Mn pairs at 2.98 Å and in none at 4.26 Å.", "This is the lowest state found from ten collinear starts. The list's distances and energies, per Eu or Mn atom, are from rougher runs with fewer k-points, on the structure relaxed from parallel spins. With the two compared states relaxed and with the full k-points, this state lies 195 meV per Eu or Mn atom below parallel spins. The list leaves out further states, from −153 up.", "In its magnetic order, a distortion shifts atoms by up to 0.02 Å, which is averaged out in the structure that is given.", "The minority spin has a gap of 0.35 eV, with the Fermi level within 0.05 eV of its upper edge. r²SCAN puts europium's filled 4f states too high, which often closes a gap, and then makes its magnetic order and spin polarisation unreliable. In that functional the crystal's electrons nearly fill whole bands, so the real one may well be a semiconductor."]}}